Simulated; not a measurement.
{"material": "amorphous Si₈₂B₁₈ oxide", "nominal_atomic_percent": {"B": 6.19, "O": 65.64, "Si": 28.18}, "how_its_cells_were_made": "The learned potential PET-MAD-S 1.6 cooled 6 melts of about 99 atoms (starting temperature 4400 to 4500 K) at 120 K/ps, with its pressure corrected to DFT's, to 45% of their starting temperature, and then to 300 K in a few ps. VASP, in r²SCAN+rVV10 without spin, then relaxed each glass's atoms and volume at 0 K. Springs kept the hot anions from pairing. So fast a quench leaves more disorder than a real glass has, and the composition may really crystallise or unmix.", "caution": "Some of these results are doubtful; see the notes after them.", "cell": "Number 3 of 6. One cell's values scatter about the glass's.", "atoms_in_the_cell": {"B": 6, "O": 65, "Si": 28}, "structure": {"method": "A learned potential's quench, last relaxed in r²SCAN+rVV10 by our DFT code.", "cubic_cell_side_angstrom": 11.225, "positions_angstrom": {"B": [[8.55, 8.08, 3.52], [0.58, 5.75, 1.07], [5.19, 3.52, 8.84], [3.07, 1.16, 0.25], [8.77, 1.22, 2.34], [0.16, 7.35, 5.4]], "O": [[9.73, 10.55, 10.33], [4.13, 4.16, 0.89], [8.77, 2.58, 2.33], [0.26, 8.65, 1.76], [6.94, 5.16, 6.86], [1.7, 1.63, 8.54], [7.85, 1.07, 9.94], [1.98, 3.01, 4.52], [11.21, 10.67, 3.31], [2.57, 8.57, 0.66], [10.2, 1.12, 7.75], [3.65, 8.29, 6.47], [3.38, 6.18, 10.86], [6.13, 0.73, 6.84], [8.86, 0.56, 3.53], [4.83, 4.8, 9.15], [3.94, 6.17, 2.55], [2.85, 0.69, 3.49], [10.1, 10.75, 5.65], [0.64, 6.73, 0.11], [10.19, 6.69, 5.53], [6.12, 9.31, 6.37], [0.18, 8.24, 4.38], [5.72, 5.21, 4.37], [6.3, 2.9, 1.69], [8.71, 0.52, 1.18], [8.71, 6.87, 0.24], [10.74, 9.83, 7.99], [9.09, 7.15, 2.8], [4.82, 9.18, 10.85], [4.94, 3.02, 7.61], [6.52, 2.98, 5.49], [1.21, 7.11, 6.24], [2.25, 9.35, 3.41], [4.21, 1.54, 0.9], [7.96, 5.01, 1.88], [2.35, 4.16, 9.52], [8.32, 4.87, 4.71], [2.11, 2.09, 11.14], [9.53, 4.68, 7.01], [4.18, 2.93, 3.16], [8.1, 3.4, 11.08], [6.03, 10.18, 8.79], [8.08, 8.99, 4.18], [0.5, 2.97, 6.7], [4.25, 10.13, 2.03], [10.95, 1.73, 4.51], [7.27, 10.03, 11.13], [10.92, 4.35, 4.7], [10.57, 5.39, 1.56], [5.83, 2.76, 9.79], [4.37, 10.19, 4.7], [2.9, 11.06, 11.18], [0.0, 3.0, 9.43], [3.38, 5.99, 5.29], [8.25, 5.77, 9.1], [4.12, 1.79, 5.52], [6.84, 7.83, 9.81], [9.45, 8.09, 9.33], [5.11, 7.73, 4.37], [7.97, 3.26, 8.45], [0.57, 9.04, 10.27], [2.95, 6.3, 8.07], [1.74, 5.2, 1.53], [8.24, 10.53, 7.46]], "Si": [[0.2, 2.12, 8.03], [3.36, 5.42, 9.39], [9.79, 10.88, 7.2], [6.24, 9.31, 10.12], [10.26, 0.31, 4.27], [8.3, 7.14, 9.93], [3.45, 10.42, 3.41], [3.31, 5.51, 1.16], [8.4, 11.17, 10.96], [3.66, 9.75, 0.56], [4.49, 6.25, 4.1], [1.02, 8.27, 0.38], [10.43, 9.36, 9.49], [5.45, 2.11, 6.37], [4.71, 2.88, 1.65], [6.63, 10.51, 7.33], [7.78, 3.48, 1.43], [9.74, 5.15, 5.47], [8.16, 4.75, 7.87], [3.27, 2.1, 4.19], [0.49, 3.0, 5.1], [2.8, 6.9, 6.54], [9.1, 6.09, 1.57], [4.84, 8.87, 5.5], [0.66, 9.22, 3.22], [7.45, 2.61, 9.83], [6.84, 4.57, 5.33], [1.62, 2.74, 9.76]]}}, "density": {"method": "The volume that VASP's r²SCAN+rVV10 gave after the learned potential's quench.", "known_error": "It was 4% from the measured density (root mean square) in 45 oxide glasses and dense films.", "g_per_cm3": 2.22}, "thermal_conductivity": {"method": "Calculated by the harmonic theory of Allen and Feldman, in r²SCAN+rVV10 without spin, by our plane-wave PAW DFT code. That relaxed the cell's atoms again at its volume, to 0.003 eV/Å, and found its force constants by perturbation theory, at 500 eV and Γ. They were interpolated to 4×4×4 wavevectors, with the long-ranged forces of the Born charges. A mode's diffusivity sums its couplings to the others by the heat flux, and we gave that sum's delta function a Gaussian's standard deviation of 1.6 meV, which is four spacings of the lower half of the modes. The modes have Bose–Einstein statistics, and the structure is frozen at every temperature. Anharmonicity, the long free paths of sound waves, any electrons' heat and a film's interfaces are left out.", "known_error": "It usually reads low, and it failed its check on films. For about 55 bulk oxide glasses at room temperature, it gave a median 0.8 of the measured value, and 0.65 to 1.1 for eight in ten. About a quarter of those were measured as diffusivities, which we multiplied by our own heat capacities. For 19 oxide and nitride films the median was 0.8 too, but that range was 0.5 to 1.6, and it predicted the changes between one laboratory's films no better than assuming none. In–Zn and In–Ga–Zn oxides read 0.45 to 0.75, and no oxide of Hf or Zr could be checked. Other temperatures are nearly unchecked, and the cold values can be much lower still, as Si₃N₄'s was at 100 K.", "at_300_k_w_per_m_k": 0.914, "along_x_y_and_z_at_300_k_w_per_m_k": [0.92, 0.917, 0.904], "by_temperature_w_per_m_k": {"100 K": 0.467, "150 K": 0.638, "200 K": 0.758, "250 K": 0.847, "300 K": 0.914, "400 K": 1.01, "500 K": 1.07, "600 K": 1.11}}, "dielectric_response": {"method": "Perturbation theory in r²SCAN+rVV10 by our DFT code, on a shifted 2×2×2 mesh, with the ions' part from the harmonic modes at Γ. One soft mode can dominate that part in a cell.", "known_error": "These weren't themselves checked against measurements. In 356 oxide cells both constants were a median 2% above those of a method in VASP, whose static constant erred by about 25% against measured oxides. That one was 1.6 to 1.8 times too high for five of nine films with much La or Zr, and only 0.4 to 0.6 of the four highest measured constants, those of Nb₂O₅, SrTa₂O₆, LaLuO₃ and a bismuth borate.", "electronic_dielectric_constant": 2.18, "static_dielectric_constant": 3.85, "mean_born_charges_e": {"B": 2.13, "O": -1.6, "Si": 3.26}}, "notes_on_the_results": {"caution": ["In this cell, as last relaxed in r²SCAN+rVV10 by our DFT code, boron has only two neighbours within 2 Å at 1 of 6 sites. The learned potential's fast quench often leaves such atoms, which a real glass needn't have. In r²SCAN+rVV10, cells with them typically have a harmonic mode at 1,800 to 2,100 cm⁻¹, which cells without them lack."]}, "run_times": ["r²SCAN+rVV10 relaxation, perturbation theory with a field and Allen–Feldman sums in our DFT code (99 atoms): 404 s on 16 vCPUs (AMD EPYC)."]}